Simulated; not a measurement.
{"formula": "LiGdCu2As2", "space_group": "P-3m1", "property": "magnetic ground state among collinear orders", "method": {"name": "r²SCAN", "program": "dft", "known_error": "On compounds whose moments are Gd's in our tests, it told rightly whether a magnet has a net moment or is an antiferromagnet in 74 of 88, and gave a net moment to 14 of the 68 antiferromagnets. Its competing phases and elements may have used any of our builds. Put on one zero, their energies agreed within 0.13 meV per atom in nine of ten, but about one magnetic run in fifty ended in another state."}, "notes": ["The moments are spins alone, and a site's is that within a sphere whose radius is about 0.4 of its atom's shortest bond.", "The polarisation is averaged over about 0.1 eV.", "r²SCAN can choose the wrong magnetic order in a metal."], "caution": "Some of these results are doubtful; see the notes after them.", "structure": {"cell": {"a": 4.117, "c": 6.774}, "sites": [["Li", "1a", 0, 0, 0], ["Gd", "1b", 0, 0, 0.5], ["Cu", "2d", "1/3", "2/3", 0.163], ["As", "2d", "1/3", "2/3", 0.7618]], "relaxed_in": "r²SCAN", "starting_structure": "a calculated one, made by putting other elements into a structure from the Materials Project or the Crystallography Open Database and relaxing it with the learned potential PET-OMat"}, "values": {"magnetic_order": "ferromagnetic", "kind_of_order_is_decided_in_this_method": false, "net_moment_μB_per_formula_unit": 7.0, "magnetisation_T": 0.82, "site_moments_μB": {"Gd": 7.02, "As": -0.03}, "spin_polarisation_at_fermi_level_percent": 81, "list_of_orders": [{"order": "parallel spins", "energy_meV_per_magnetic_atom": 0}, {"order": "spins opposed in 2/3 of the Gd–Gd pairs at 4.12 Å, all at 6.77 Å and 2/3 at 7.13 Å", "energy_meV_per_magnetic_atom": 2.2}, {"order": "spins opposed in 2/3 of the Gd–Gd pairs at 4.12 Å, none at 6.77 Å and 2/3 at 7.13 Å", "energy_meV_per_magnetic_atom": 2.5}, {"order": "spins opposed in 2/3 of the Gd–Gd pairs at 4.12 Å, all at 6.77 Å and 1/3 at 7.13 Å", "energy_meV_per_magnetic_atom": 2.6}]}, "ground_state": {"method": "r²SCAN", "program": "dft", "energy_above_hull_meV_per_atom": 0}, "notes_on_the_results": {"notes": ["By their coarse meshes of k-points, the list's energies can be several meV off.", "The magnetic order is undecided, since the lowest states are too close to rank with confidence. One of them has opposed spins and no net moment, and the values are for another.", "This is the lowest state found from six collinear starts. The list's distances and energies, per Gd, are from rougher runs with fewer k-points, on the structure relaxed from parallel spins. With the full k-points, and relaxed only where that promised a gain, the best other state lies 2.2 meV per Gd higher. The list leaves out further states, from +2.7 up.", "The minority spin has a gap of 0.06 eV, with the Fermi level within 0.05 eV of its lower edge."]}}